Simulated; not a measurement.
{"material": "amorphous SiO₂/largely crystalline HfO₂ with an oxide layer of 50% Dy and 50% Sm", "family": "dipole layers between amorphous silica and largely crystalline hafnia", "design": {"dopant": "Dy", "codopant": "Sm", "share": 50}, "added_cations_1e14_per_cm2": {"Dy": 3.63, "Sm": 3.63}, "method": "Learned potentials made this structure. NEP89 quenched the two films, and PET-MAD relaxed them, and then, with every mass set to 25 u, melted the middle of the stack at 5000 K, held it at 3200 K for 4.5 ps, cooled it to 1400 K in 9 ps and then to 100 K, and relaxed it. r²SCAN in our DFT code at 500 eV (PAW, Γ point, dipole correction) then relaxed it for up to 12 steps, towards 0.12 eV/Å. Atoms tagged 0 stayed where the potentials put them, and those tagged 2 moved as one body. The undoped stacks' and crystalline oxides' values were calculated beforehand in our DFT code, with the same PAW files. A threshold shift is the vacuum step of a blank, which is the same stack with a layer of HfO₂, less this stack's. The learned potential is poor for open 4f shells, so it melted Y in place of Dy, and only the DFT relaxation tells the two apart. There Dy is trivalent, with its 4f electrons held in the core, so their levels are left out of the gap. The learned potential is poor for open 4f shells, so it melted Y in place of Sm, and only the DFT relaxation tells the two apart. There Sm is trivalent, with its 4f electrons held in the core, so their levels are left out of the gap.", "check_against_measurements": "This method missed its check: for six elements, differences between mean shifts were 0.32 V off, where 0.25 was allowed and predicting no change gives 0.44. That supports a large change's direction, and not its size. The other quantities are unchecked. Measured with Dy alone, in other stacks: about −0.25 V from a 1 nm cap, of which an unknown share reached the interface (Van Elshocht et al., Journal of Vacuum Science and Technology B 27, 209, 2009). No measured shift was compared for Sm.", "limits": "There is no silicon channel, gate metal or fixed charge, and the layer was put at the interface by hand. The potentials have no explicit long-range electrostatics. PET-MAD's energies favour large dipoles more than r²SCAN's do, so it probably exaggerates differences between layers. The slab's free faces can set its gap. The melt's height is fixed by an assumed volume for each oxide, which the added thickness mostly repeats.", "note": "This is one small glass. Its step scatters from glass to glass by 0.6 to 1.2 V, depending on the layer, so only the mean of many is a prediction. A state's shares are as our DFT code divides it among the atoms, and another division would give other shares.", "caution": "Some of these results are doubtful; see the notes after them.", "zero_of_the_shifts": "The blank only adds HfO₂ to HfO₂, which should shift nothing, yet its vacuum step lies 0.26 ± 0.05 V from that of the stack with no layer, for an unknown cause. So the zero of these shifts is unsure by about that much, and those from the blank were mostly more negative than the measured ones.", "threshold_shift_of_all_cells_V": {"mean": -0.524, "standard_error": 0.077, "cells": 128, "mean_from_the_stack_with_no_layer": -0.259}, "r2SCAN": {"vacuum_step_hafnia_less_silica_eV": -0.952, "slab_gap_eV": 4.273, "highest_filled_state_shares": {"O": 0.96, "Si": 0.0, "Hf": 0.04, "Sm": 0.0, "Dy": 0.0}, "lowest_empty_state_shares": {"O": 0.48, "Si": 0.02, "Hf": 0.4, "Sm": 0.05, "Dy": 0.06}, "threshold_shift_V": -0.387, "largest_force_left_eV_per_angstrom": 0.075, "dopants": {"Dy": {"effective_coordination_number": 5.1, "oxygen_bond_angstrom": 2.268, "share_of_its_oxygens_on_Si": 0.29, "share_of_its_oxygens_on_Hf": 0.65}, "Sm": {"effective_coordination_number": 5.47, "oxygen_bond_angstrom": 2.341, "share_of_its_oxygens_on_Si": 0.73, "share_of_its_oxygens_on_Hf": 0.36}}, "Si_O_Si_bridges": 41, "oxygens_on_one_Si": 14, "O_O_bonds": 0}, "structure_from_the_learned_potentials": {"cell_angstrom": [10.5, 10.5, 30.0], "elements": "O Si O O O O Si O O O Si O O O Si O O Si O Si O Si O O O Si O Si Si O Si Si O O O O Si O O O O O Si O O O O O Si Si Si Si O O O O O O O O Si O O Si Si Si O O Si O Si O Hf O O O Hf Hf Hf O O O Hf Hf O O O Hf Hf O O Hf O O O O Hf O O Hf Hf Hf O O O O O O Hf O Hf O O O O O Hf O Hf Hf O Hf O Hf O O O O O O Hf O Hf O O O O O Hf Hf O O O O O O Sm Sm O O O Dy O O Sm O O Sm Dy O Dy O O Dy", "tags": "10101111011001011011101010001011110111000010000100101010010000010110110022222221112212211212111112211222112221112121212121212121221122121211121111111111111111111111", "positions_angstrom": [[4.628, 8.044, 11.224], [9.276, 6.598, 9.128], [1.191, 10.276, 10.522], [2.996, 5.014, 5.411], [9.664, 1.836, 16.427], [10.213, 4.444, 11.144], [7.626, 2.444, 12.903], [7.177, 8.126, 17.055], [1.563, 6.036, 7.142], [8.736, 6.564, 10.647], [10.258, 0.163, 11.214], [9.256, 2.443, 7.696], [2.486, 1.594, 9.136], [10.078, 9.926, 12.648], [8.118, 1.306, 7.585], [4.468, 0.06, 16.191], [2.606, 5.946, 14.778], [5.619, 5.34, 8.682], [3.681, 0.195, 11.465], [2.702, 0.278, 10.141], [6.15, 2.842, 13.562], [3.418, 9.474, 7.665], [1.144, 1.627, 13.814], [8.483, 7.932, 8.61], [5.513, 9.732, 13.096], [4.455, 5.193, 6.114], [5.246, 6.572, 5.752], [1.819, 4.564, 6.478], [4.953, 9.61, 11.6], [4.248, 5.209, 7.772], [3.545, 5.116, 13.797], [0.494, 3.15, 10.549], [7.306, 1.792, 11.477], [8.806, 10.173, 10.544], [0.328, 7.123, 9.074], [9.63, 6.209, 13.277], [8.567, 8.139, 16.217], [1.796, 2.993, 11.526], [0.644, 3.569, 8.983], [4.739, 2.2, 7.828], [10.146, 8.079, 6.7], [4.772, 8.794, 7.089], [9.766, 4.729, 12.657], [6.522, 4.073, 8.163], [7.016, 1.912, 6.551], [3.622, 9.763, 9.268], [6.17, 6.789, 8.21], [6.213, 10.019, 10.622], [5.922, 2.996, 7.072], [5.887, 7.631, 6.836], [7.416, 0.564, 10.418], [8.675, 8.676, 7.184], [0.517, 4.163, 13.612], [8.685, 10.321, 7.233], [10.144, 1.793, 10.922], [0.257, 4.085, 6.375], [2.465, 3.141, 7.0], [8.462, 3.804, 12.903], [2.119, 8.528, 7.518], [7.323, 1.287, 8.999], [10.026, 3.853, 7.829], [3.101, 0.407, 6.932], [5.366, 3.873, 5.812], [5.168, 6.548, 11.61], [0.922, 7.451, 7.581], [5.88, 3.695, 14.949], [3.056, 3.572, 13.689], [9.201, 5.213, 8.229], [1.636, 2.978, 13.168], [5.422, 5.562, 10.296], [3.167, 1.871, 7.68], [7.318, 8.254, 6.346], [9.799, 2.408, 23.059], [8.444, 9.412, 24.52], [3.194, 5.908, 24.53], [8.444, 5.907, 24.521], [9.812, 5.907, 23.053], [7.143, 4.155, 24.159], [9.812, 9.409, 23.051], [9.556, 5.914, 20.837], [4.509, 8.012, 18.648], [6.98, 7.727, 19.98], [1.897, 7.658, 24.16], [7.149, 7.658, 24.151], [1.776, 2.077, 19.851], [8.386, 0.672, 22.569], [5.994, 2.41, 24.588], [7.651, 4.544, 17.526], [8.825, 7.788, 20.474], [3.136, 4.15, 22.578], [9.548, 9.425, 16.51], [1.89, 0.66, 24.167], [2.056, 7.21, 18.84], [4.32, 6.121, 20.693], [3.511, 3.475, 18.321], [4.628, 9.478, 20.96], [5.608, 9.456, 17.443], [0.742, 2.408, 24.589], [5.665, 4.156, 22.775], [5.754, 6.414, 19.323], [3.026, 3.546, 20.246], [4.56, 5.908, 23.057], [0.416, 4.156, 22.776], [6.004, 5.913, 24.579], [6.432, 6.755, 12.642], [7.353, 2.66, 17.784], [3.148, 7.66, 22.575], [5.664, 0.662, 22.775], [4.548, 2.409, 23.066], [4.635, 0.583, 18.692], [5.767, 0.758, 20.386], [1.57, 4.872, 20.161], [6.005, 9.407, 24.581], [7.052, 0.117, 16.319], [5.675, 7.66, 22.763], [10.13, 0.623, 18.751], [7.143, 0.661, 24.158], [5.905, 5.701, 17.393], [4.559, 9.41, 23.059], [8.279, 0.901, 17.666], [3.186, 2.411, 24.548], [3.851, 1.723, 17.281], [8.387, 4.149, 22.57], [8.39, 3.679, 20.519], [0.753, 5.912, 24.583], [9.877, 2.366, 20.97], [3.193, 9.411, 24.531], [4.515, 2.323, 20.951], [0.416, 0.662, 22.776], [3.135, 0.672, 22.58], [3.229, 8.122, 20.341], [7.017, 10.352, 18.959], [1.891, 4.155, 24.166], [8.436, 2.41, 24.538], [2.008, 1.183, 17.028], [0.426, 7.659, 22.766], [7.159, 2.198, 20.528], [8.399, 7.66, 22.566], [0.546, 0.642, 20.531], [0.421, 5.818, 18.958], [9.755, 9.497, 20.985], [0.752, 9.405, 24.582], [4.792, 7.966, 15.996], [9.93, 7.658, 18.811], [9.44, 4.214, 18.665], [3.928, 5.808, 12.405], [5.846, 0.649, 14.619], [6.345, 6.812, 15.186], [7.074, 4.9, 19.517], [8.123, 8.202, 14.622], [4.97, 5.013, 14.627], [0.849, 9.117, 17.928], [5.083, 2.614, 15.817], [1.851, 9.599, 19.996], [8.418, 7.839, 12.308], [7.221, 4.4, 15.494], [9.01, 6.536, 16.405], [0.43, 6.064, 15.295], [3.21, 6.796, 16.864], [8.114, 1.29, 13.906], [0.669, 2.668, 17.786], [1.013, 4.982, 17.171], [1.391, 7.804, 16.272], [10.015, 0.517, 14.671]]}, "structure_after_r2SCAN": {"cell_angstrom": [10.5, 10.5, 30.0], "elements": "O Si O O O O Si O O O Si O O O Si O O Si O Si O Si O O O Si O Si Si O Si Si O O O O Si O O O O O Si O O O O O Si Si Si Si O O O O O O O O Si O O Si Si Si O O Si O Si O Hf O O O Hf Hf Hf O O O Hf Hf O O O Hf Hf O O Hf O O O O Hf O O Hf Hf Hf O O O O O O Hf O Hf O O O O O Hf O Hf Hf O Hf O Hf O O O O O O Hf O Hf O O O O O Hf Hf O O O O O O Sm Sm O O O Dy O O Sm O O Sm Dy O Dy O O Dy", "tags": "10101111011001011011101010001011110111000010000100101010010000010110110022222221112212211212111112211222112221112121212121212121221122121211121111111111111111111111", "positions_angstrom": [[4.614, 8.023, 11.112], [9.276, 6.598, 9.128], [1.228, 10.315, 10.558], [2.996, 5.014, 5.411], [9.704, 1.94, 16.393], [10.291, 4.527, 11.094], [7.686, 2.498, 12.854], [7.225, 8.262, 17.054], [1.563, 6.036, 7.142], [8.714, 6.535, 10.624], [10.293, 0.226, 11.228], [9.256, 2.443, 7.696], [2.486, 1.594, 9.136], [10.108, 9.998, 12.653], [8.118, 1.306, 7.585], [4.487, 0.151, 16.156], [2.716, 6.032, 14.778], [5.619, 5.34, 8.682], [3.762, 0.194, 11.446], [2.734, 0.293, 10.153], [6.209, 2.892, 13.502], [3.418, 9.474, 7.665], [1.176, 1.692, 13.79], [8.483, 7.932, 8.61], [5.626, 9.602, 12.998], [4.455, 5.193, 6.114], [5.246, 6.572, 5.752], [1.819, 4.564, 6.478], [5.0, 9.558, 11.525], [4.248, 5.209, 7.772], [3.582, 5.16, 13.769], [0.524, 3.193, 10.55], [7.299, 1.75, 11.482], [8.857, 10.202, 10.53], [0.328, 7.123, 9.074], [9.617, 6.298, 13.196], [8.6, 8.257, 16.207], [1.831, 3.024, 11.509], [0.644, 3.569, 8.983], [4.739, 2.2, 7.828], [10.146, 8.079, 6.7], [4.772, 8.794, 7.089], [9.777, 4.824, 12.582], [6.522, 4.073, 8.163], [7.016, 1.912, 6.551], [3.622, 9.763, 9.268], [6.17, 6.789, 8.21], [6.275, 9.958, 10.556], [5.922, 2.996, 7.072], [5.887, 7.631, 6.836], [7.444, 0.553, 10.406], [8.675, 8.676, 7.184], [0.523, 4.242, 13.548], [8.685, 10.321, 7.233], [10.155, 1.847, 10.93], [0.257, 4.085, 6.375], [2.465, 3.141, 7.0], [8.481, 3.877, 12.766], [2.119, 8.528, 7.518], [7.323, 1.287, 8.999], [10.026, 3.853, 7.829], [3.101, 0.407, 6.932], [5.366, 3.873, 5.812], [5.151, 6.544, 11.567], [0.922, 7.451, 7.581], [5.945, 3.744, 14.888], [3.057, 3.631, 13.686], [9.201, 5.213, 8.229], [1.642, 3.05, 13.149], [5.417, 5.53, 10.284], [3.167, 1.871, 7.68], [7.318, 8.254, 6.346], [9.893, 2.511, 22.973], [8.538, 9.515, 24.433], [3.287, 6.011, 24.443], [8.538, 6.01, 24.434], [9.906, 6.01, 22.966], [7.236, 4.258, 24.072], [9.906, 9.512, 22.964], [9.642, 6.036, 20.749], [4.557, 8.098, 18.591], [7.038, 7.807, 19.929], [1.991, 7.76, 24.073], [7.243, 7.761, 24.064], [1.879, 2.185, 19.774], [8.479, 0.775, 22.483], [6.088, 2.513, 24.501], [7.706, 4.633, 17.464], [8.888, 7.902, 20.39], [3.23, 4.253, 22.492], [9.61, 9.515, 16.499], [1.983, 0.763, 24.08], [2.097, 7.315, 18.8], [4.39, 6.191, 20.615], [3.622, 3.608, 18.249], [4.714, 9.572, 20.878], [5.649, 9.567, 17.412], [0.836, 2.511, 24.502], [5.758, 4.258, 22.688], [5.819, 6.503, 19.246], [3.127, 3.668, 20.164], [4.654, 6.011, 22.97], [0.51, 4.258, 22.69], [6.098, 6.016, 24.493], [6.406, 6.77, 12.581], [7.386, 2.756, 17.748], [3.242, 7.763, 22.488], [5.757, 0.765, 22.688], [4.641, 2.512, 22.979], [4.718, 0.699, 18.63], [5.838, 0.864, 20.328], [1.628, 4.939, 20.073], [6.099, 9.51, 24.494], [7.102, 0.225, 16.288], [5.768, 7.763, 22.676], [10.21, 0.74, 18.693], [7.236, 0.764, 24.072], [5.955, 5.788, 17.315], [4.653, 9.513, 22.972], [8.323, 1.012, 17.641], [3.279, 2.514, 24.461], [3.908, 1.833, 17.224], [8.48, 4.252, 22.484], [8.463, 3.778, 20.446], [0.846, 6.014, 24.497], [9.971, 2.486, 20.883], [3.287, 9.514, 24.444], [4.604, 2.436, 20.868], [0.509, 0.765, 22.689], [3.228, 0.775, 22.494], [3.302, 8.23, 20.281], [7.094, 10.44, 18.933], [1.985, 4.258, 24.079], [8.53, 2.513, 24.452], [2.064, 1.325, 16.952], [0.52, 7.762, 22.68], [7.245, 2.301, 20.466], [8.493, 7.763, 22.479], [0.639, 0.76, 20.459], [0.474, 5.914, 18.908], [9.859, 9.59, 20.897], [0.846, 9.508, 24.496], [4.844, 8.098, 15.974], [9.974, 7.753, 18.716], [9.495, 4.313, 18.587], [3.891, 5.833, 12.348], [5.869, 0.656, 14.514], [6.413, 6.89, 15.114], [7.147, 5.006, 19.45], [8.2, 8.371, 14.598], [5.034, 5.043, 14.529], [0.906, 9.215, 17.905], [5.126, 2.695, 15.762], [1.946, 9.712, 19.935], [8.371, 8.007, 12.218], [7.287, 4.434, 15.435], [8.974, 6.629, 16.349], [0.467, 6.214, 15.215], [3.271, 6.902, 16.846], [8.226, 1.39, 13.872], [0.717, 2.785, 17.745], [1.065, 5.092, 17.123], [1.49, 7.96, 16.224], [10.075, 0.579, 14.684]]}, "notes_on_the_results": {"known_limit": "Where our DFT code holds a lanthanide's 4f shell in the core, it uses pslibrary's PAW files with an added f projector. That projector was set by agreement with VASP, so a repeat in VASP isn't wholly independent. "}, "run_times": ["melt and quench of 2 cells with the learned potential PET-MAD, 64 runs (164 atoms): 3,714 to 6,602 s each on 4 vCPUs (AMD EPYC).", "r²SCAN relaxation in our DFT code, 128 runs (164 atoms): 125 to 1,239 s each on 16 vCPUs (AMD EPYC, Intel Xeon).", "HSE06 single point in our DFT code, 4 runs (164 atoms): 522 to 854 s each on 16 vCPUs (AMD EPYC, Intel Xeon)."]}